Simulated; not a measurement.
{"material": "amorphous SiO₂/largely crystalline HfO₂ with an oxide layer of 75% Ti and 25% Dy", "family": "dipole layers between amorphous silica and largely crystalline hafnia", "design": {"dopant": "Dy", "codopant": "Ti", "share": 75}, "added_cations_1e14_per_cm2": {"Dy": 1.81, "Ti": 5.44}, "method": "Learned potentials made this structure. NEP89 quenched the two films, and PET-MAD relaxed them, and then, with every mass set to 25 u, melted the middle of the stack at 5000 K, held it at 3200 K for 4.5 ps, cooled it to 1400 K in 9 ps and then to 100 K, and relaxed it. r²SCAN in our DFT code at 500 eV (PAW, Γ point, dipole correction) then relaxed it for up to 12 steps, towards 0.12 eV/Å. Atoms tagged 0 stayed where the potentials put them, and those tagged 2 moved as one body. The undoped stacks' and crystalline oxides' values were calculated beforehand in our DFT code, with the same PAW files. A threshold shift is the vacuum step of a blank, which is the same stack with a layer of HfO₂, less this stack's. The learned potential is poor for open 4f shells, so it melted Y in place of Dy, and only the DFT relaxation tells the two apart. There Dy is trivalent, with its 4f electrons held in the core, so their levels are left out of the gap.", "check_against_measurements": "This method missed its check: for six elements, differences between mean shifts were 0.32 V off, where 0.25 was allowed and predicting no change gives 0.44. That supports a large change's direction, and not its size. The other quantities are unchecked. Measured with Dy alone, in other stacks: about −0.25 V from a 1 nm cap, of which an unknown share reached the interface (Van Elshocht et al., Journal of Vacuum Science and Technology B 27, 209, 2009). Measured with Ti alone, in other stacks: about +0.25 V for 1 nm of its oxide (Maeng et al., Applied Physics Letters 96, 082905, 2010).", "limits": "There is no silicon channel, gate metal or fixed charge, and the layer was put at the interface by hand. The potentials have no explicit long-range electrostatics. PET-MAD's energies favour large dipoles more than r²SCAN's do, so it probably exaggerates differences between layers. The slab's free faces can set its gap. The melt's height is fixed by an assumed volume for each oxide, which the added thickness mostly repeats.", "note": "This is one small glass. Its step scatters from glass to glass by 0.6 to 1.2 V, depending on the layer, so only the mean of many is a prediction. A state's shares are as our DFT code divides it among the atoms, and another division would give other shares.", "caution": "Some of these results are doubtful; see the notes after them.", "zero_of_the_shifts": "The blank only adds HfO₂ to HfO₂, which should shift nothing, yet its vacuum step lies 0.26 ± 0.05 V from that of the stack with no layer, for an unknown cause. So the zero of these shifts is unsure by about that much, and those from the blank were mostly more negative than the measured ones. This layer's mean shift is negative from the blank and positive from the stack with no layer, so the calculation doesn't show which way it moves a threshold.", "threshold_shift_of_all_cells_V": {"mean": -0.011, "standard_error": 0.064, "cells": 127, "mean_from_the_stack_with_no_layer": 0.257}, "r2SCAN": {"vacuum_step_hafnia_less_silica_eV": -1.648, "slab_gap_eV": 3.358, "highest_filled_state_shares": {"Si": 0.02, "O": 0.96, "Hf": 0.01, "Ti": 0.01, "Dy": 0.01}, "lowest_empty_state_shares": {"Si": 0.0, "O": 0.19, "Hf": 0.03, "Ti": 0.78, "Dy": 0.0}, "threshold_shift_V": 1.027, "largest_force_left_eV_per_angstrom": 0.106, "dopants": {"Dy": {"effective_coordination_number": 6.28, "oxygen_bond_angstrom": 2.321, "share_of_its_oxygens_on_Si": 0.14, "share_of_its_oxygens_on_Hf": 0.71}, "Ti": {"effective_coordination_number": 4.3, "oxygen_bond_angstrom": 1.864, "share_of_its_oxygens_on_Si": 0.23, "share_of_its_oxygens_on_Hf": 0.59}}, "Si_O_Si_bridges": 43, "oxygens_on_one_Si": 10, "O_O_bonds": 0}, "structure_from_the_learned_potentials": {"cell_angstrom": [10.5, 10.5, 29.0], "elements": "Si O O Si Si O O O O Si O O O Si O Si O Si O O O O Si O Si Si Si Si O O Si O O O Si Si Si Si O O O O Si O O O Si O O O O O O O O Si O O O O O O O O O Si O Si O Si O Si O O O Hf O O Hf O Hf Hf Hf O O Hf Hf O Hf O O O Hf O Hf O O O O O Hf Hf O O Hf O Hf O O O O O O Hf Hf O O Hf O O O O O Hf O Hf O O O Hf O Hf O O O Hf Hf O O Hf O O O O O O O O O Ti O O Ti Ti O O Ti O Dy O O Ti O O O Dy Ti", "tags": "01111010111010101101110001110011001101001000010100111111110111100010000121221121212121122221121111212221221111211112212212112222221221121211212111111111111111111111111", "positions_angstrom": [[6.169, 8.598, 8.479], [0.768, 10.419, 11.307], [9.839, 3.176, 9.657], [9.715, 10.115, 11.063], [8.302, 4.382, 13.366], [3.147, 6.063, 6.72], [2.857, 5.322, 11.251], [7.966, 6.501, 5.977], [5.437, 8.248, 9.938], [7.838, 6.916, 12.185], [9.342, 0.928, 15.559], [3.481, 0.656, 8.14], [7.636, 3.276, 14.294], [1.668, 5.991, 7.41], [5.128, 9.888, 12.18], [1.436, 3.488, 6.111], [2.486, 9.449, 12.989], [1.904, 0.302, 12.356], [7.749, 8.847, 8.671], [2.488, 3.678, 13.329], [5.1, 1.273, 10.127], [1.596, 7.58, 11.239], [9.06, 3.06, 6.457], [9.16, 4.525, 7.101], [2.323, 1.757, 8.328], [10.031, 3.913, 11.074], [4.447, 4.966, 15.19], [1.672, 6.165, 10.473], [2.502, 4.258, 5.098], [5.231, 5.897, 5.32], [8.676, 7.741, 9.464], [8.587, 4.051, 11.777], [0.892, 1.212, 8.849], [1.892, 6.64, 8.89], [5.261, 8.386, 11.561], [1.164, 2.796, 13.527], [6.396, 6.218, 6.464], [2.423, 7.879, 12.603], [6.425, 4.864, 7.401], [9.197, 1.808, 7.49], [7.339, 5.707, 13.174], [5.918, 7.503, 7.32], [6.14, 3.351, 6.824], [2.119, 2.193, 6.775], [5.834, 2.175, 7.894], [2.967, 2.756, 9.465], [3.899, 4.96, 5.748], [3.984, 7.561, 12.159], [10.445, 3.09, 5.516], [4.702, 3.563, 6.075], [1.568, 7.161, 13.796], [2.972, 1.193, 11.582], [0.32, 5.291, 10.7], [0.34, 3.002, 12.151], [6.622, 7.968, 12.357], [3.884, 2.163, 10.708], [4.468, 3.367, 11.591], [9.115, 0.695, 9.994], [7.493, 2.953, 5.942], [4.553, 5.097, 13.555], [7.958, 6.756, 10.559], [9.673, 8.672, 10.319], [1.362, 1.182, 13.594], [9.209, 6.753, 8.308], [0.376, 6.528, 6.49], [5.028, 0.92, 8.558], [9.01, 10.231, 12.547], [9.854, 1.72, 8.973], [5.696, 10.062, 8.058], [9.309, 6.097, 6.86], [1.32, 4.409, 7.471], [3.588, 4.443, 12.421], [7.372, 10.198, 22.084], [9.254, 7.379, 12.798], [2.118, 2.463, 23.85], [5.623, 3.834, 22.375], [7.41, 5.877, 18.164], [0.081, 0.925, 18.077], [3.874, 6.418, 23.477], [2.061, 8.787, 20.211], [2.122, 3.833, 22.377], [5.794, 9.943, 18.343], [9.122, 9.084, 22.377], [5.647, 3.622, 20.245], [5.625, 5.272, 23.901], [7.308, 2.254, 19.658], [0.48, 7.432, 19.784], [7.371, 7.672, 21.893], [0.374, 6.419, 23.477], [0.369, 7.671, 21.893], [9.122, 7.714, 23.85], [7.529, 0.732, 18.097], [1.96, 10.074, 18.16], [5.624, 0.023, 23.9], [10.188, 6.798, 14.44], [5.124, 0.886, 16.909], [9.256, 6.289, 19.757], [9.094, 3.574, 19.89], [2.119, 7.713, 23.852], [6.693, 3.266, 17.982], [2.121, 9.083, 22.379], [7.374, 6.419, 23.476], [3.867, 7.671, 21.894], [9.108, 8.774, 20.312], [0.372, 1.17, 23.475], [0.372, 10.197, 22.087], [0.332, 2.28, 19.728], [5.61, 6.313, 19.909], [2.052, 3.636, 20.279], [9.316, 6.165, 16.326], [0.368, 2.421, 21.891], [5.789, 8.814, 20.177], [0.712, 3.518, 18.093], [9.466, 5.009, 18.03], [7.445, 7.3, 19.79], [9.122, 0.022, 23.901], [3.866, 2.421, 21.891], [5.523, 4.904, 18.41], [0.374, 4.948, 22.088], [2.123, 0.022, 23.901], [3.754, 3.709, 18.394], [5.62, 2.464, 23.846], [0.77, 6.008, 18.23], [3.926, 7.677, 19.76], [2.125, 5.271, 23.902], [3.873, 1.17, 23.475], [9.119, 2.464, 23.846], [3.872, 4.947, 22.087], [5.62, 7.714, 23.849], [9.122, 3.835, 22.375], [9.086, 3.214, 16.901], [7.373, 1.17, 23.473], [3.872, 10.197, 22.087], [9.094, 1.053, 20.123], [3.247, 5.973, 15.624], [5.622, 9.085, 22.376], [3.866, 2.276, 19.831], [7.368, 2.423, 21.89], [5.512, 1.084, 19.708], [9.127, 10.077, 18.755], [9.123, 5.273, 23.901], [0.272, 8.882, 18.328], [7.373, 4.95, 22.085], [3.837, 9.552, 18.742], [3.704, 6.269, 18.2], [2.472, 8.642, 16.723], [4.103, 0.856, 14.391], [4.72, 8.463, 14.85], [9.736, 4.973, 13.919], [3.82, 7.604, 16.319], [8.902, 8.508, 15.114], [2.244, 6.259, 20.188], [0.049, 2.211, 16.519], [8.671, 10.155, 14.362], [2.188, 1.146, 19.596], [5.39, 8.135, 17.314], [2.249, 5.0, 18.838], [2.207, 1.126, 16.726], [7.27, 2.136, 16.085], [7.653, 8.647, 18.189], [6.899, 0.046, 14.655], [3.785, 1.657, 15.976], [5.703, 5.5, 16.143], [0.688, 3.058, 15.058], [4.288, 3.395, 15.629], [7.286, 7.183, 16.342], [5.174, 9.982, 13.992]]}, "structure_after_r2SCAN": {"cell_angstrom": [10.5, 10.5, 29.0], "elements": "Si O O Si Si O O O O Si O O O Si O Si O Si O O O O Si O Si Si Si Si O O Si O O O Si Si Si Si O O O O Si O O O Si O O O O O O O O Si O O O O O O O O O Si O Si O Si O Si O O O Hf O O Hf O Hf Hf Hf O O Hf Hf O Hf O O O Hf O Hf O O O O O Hf Hf O O Hf O Hf O O O O O O Hf Hf O O Hf O O O O O Hf O Hf O O O Hf O Hf O O O Hf Hf O O Hf O O O O O O O O O Ti O O Ti Ti O O Ti O Dy O O Ti O O O Dy Ti", "tags": "01111010111010101101110001110011001101001000010100111111110111100010000121221121212121122221121111212221221111211112212212112222221221121211212111111111111111111111111", "positions_angstrom": [[6.169, 8.598, 8.479], [0.772, 10.506, 11.262], [9.909, 3.203, 9.594], [9.726, 10.159, 11.016], [8.298, 4.513, 13.179], [3.147, 6.063, 6.72], [2.784, 5.397, 11.243], [7.966, 6.501, 5.977], [5.391, 8.274, 9.912], [7.752, 7.039, 12.099], [9.351, 1.308, 15.508], [3.481, 0.656, 8.14], [7.642, 3.376, 14.053], [1.668, 5.991, 7.41], [5.101, 10.01, 12.091], [1.436, 3.488, 6.111], [2.441, 9.584, 12.983], [1.88, 0.435, 12.326], [7.749, 8.847, 8.671], [2.687, 3.68, 13.309], [5.086, 1.302, 10.119], [1.57, 7.696, 11.19], [9.06, 3.06, 6.457], [9.16, 4.525, 7.101], [2.323, 1.757, 8.328], [10.063, 4.022, 10.959], [4.585, 5.289, 14.999], [1.634, 6.262, 10.458], [2.502, 4.258, 5.098], [5.231, 5.897, 5.32], [8.694, 7.769, 9.437], [8.612, 4.091, 11.633], [0.892, 1.212, 8.849], [1.892, 6.64, 8.89], [5.201, 8.49, 11.514], [1.251, 2.962, 13.419], [6.396, 6.218, 6.464], [2.371, 8.02, 12.558], [6.425, 4.864, 7.401], [9.197, 1.808, 7.49], [7.273, 5.771, 12.978], [5.918, 7.503, 7.32], [6.14, 3.351, 6.824], [2.119, 2.193, 6.775], [5.834, 2.175, 7.894], [2.972, 2.797, 9.416], [3.899, 4.96, 5.748], [3.929, 7.7, 12.145], [10.445, 3.09, 5.516], [4.702, 3.563, 6.075], [1.527, 7.304, 13.744], [2.96, 1.338, 11.581], [0.239, 5.456, 10.614], [0.489, 3.237, 12.034], [6.553, 8.088, 12.313], [3.899, 2.248, 10.664], [4.522, 3.497, 11.46], [9.082, 0.716, 9.962], [7.493, 2.953, 5.942], [4.606, 5.338, 13.364], [7.905, 6.825, 10.501], [9.692, 8.71, 10.286], [1.288, 1.335, 13.537], [9.209, 6.753, 8.308], [0.376, 6.528, 6.49], [5.028, 0.92, 8.558], [9.014, 10.368, 12.471], [9.854, 1.72, 8.973], [5.696, 10.062, 8.058], [9.309, 6.097, 6.86], [1.32, 4.409, 7.471], [3.65, 4.55, 12.326], [7.471, 10.764, 21.79], [9.121, 7.578, 12.737], [2.217, 3.029, 23.556], [5.721, 4.4, 22.081], [7.443, 6.387, 17.97], [0.234, 1.396, 17.834], [3.973, 6.984, 23.183], [2.137, 9.317, 19.889], [2.22, 4.399, 22.083], [5.887, 10.47, 18.146], [9.22, 9.651, 22.083], [5.723, 4.158, 19.98], [5.723, 5.839, 23.607], [7.414, 2.77, 19.415], [0.564, 7.931, 19.49], [7.469, 8.239, 21.599], [0.473, 6.986, 23.183], [0.468, 8.238, 21.599], [9.22, 8.28, 23.556], [7.607, 1.248, 17.905], [2.064, 10.529, 17.952], [5.722, 0.589, 23.606], [10.125, 7.007, 14.308], [5.301, 1.27, 16.614], [9.317, 6.835, 19.51], [9.158, 4.12, 19.653], [2.218, 8.279, 23.558], [6.766, 3.769, 17.762], [2.22, 9.65, 22.085], [7.472, 6.985, 23.182], [3.965, 8.238, 21.6], [9.185, 9.324, 20.012], [0.471, 1.736, 23.181], [0.47, 10.763, 21.793], [0.441, 2.763, 19.473], [5.667, 6.843, 19.719], [2.137, 4.17, 19.992], [9.24, 6.546, 16.127], [0.467, 2.987, 21.597], [5.901, 9.357, 19.94], [0.738, 3.977, 17.836], [9.469, 5.477, 17.853], [7.5, 7.84, 19.522], [9.22, 0.589, 23.607], [3.964, 2.987, 21.597], [5.6, 5.389, 18.236], [0.472, 5.515, 21.794], [2.221, 0.588, 23.607], [3.827, 4.16, 18.115], [5.718, 3.03, 23.552], [0.798, 6.459, 17.97], [4.059, 8.206, 19.425], [2.223, 5.837, 23.608], [3.971, 1.736, 23.181], [9.218, 3.03, 23.552], [3.971, 5.514, 21.793], [5.718, 8.28, 23.555], [9.221, 4.401, 22.081], [9.062, 3.684, 16.693], [7.471, 1.737, 23.18], [3.97, 10.763, 21.793], [9.219, 1.579, 19.834], [3.322, 6.21, 15.449], [5.72, 9.651, 22.082], [3.944, 2.754, 19.558], [7.466, 2.99, 21.596], [5.612, 1.621, 19.466], [9.227, 10.581, 18.449], [9.222, 5.839, 23.607], [0.34, 9.347, 18.018], [7.472, 5.516, 21.791], [3.946, 10.198, 18.562], [3.799, 6.665, 17.951], [2.662, 8.946, 16.666], [4.161, 1.034, 14.192], [5.059, 8.675, 14.86], [9.67, 5.183, 13.775], [3.935, 7.83, 16.223], [8.979, 8.882, 14.993], [2.334, 6.796, 19.864], [-0.005, 2.678, 16.344], [8.755, 10.507, 14.276], [2.248, 1.658, 19.398], [5.363, 8.486, 17.408], [2.306, 5.47, 18.558], [2.456, 1.505, 16.544], [7.232, 2.525, 15.934], [7.717, 9.174, 17.882], [6.973, 0.334, 14.517], [3.942, 2.009, 15.688], [5.768, 5.99, 15.925], [0.734, 3.398, 14.879], [4.658, 3.709, 15.428], [7.258, 7.716, 16.135], [5.305, 10.192, 13.879]]}, "notes_on_the_results": {"known_limit": "Where our DFT code holds a lanthanide's 4f shell in the core, it uses pslibrary's PAW files with an added f projector. That projector was set by agreement with VASP, so a repeat in VASP isn't wholly independent. "}, "run_times": ["melt and quench of 2 cells with the learned potential PET-MAD, 64 runs (167 atoms): 2,048 to 5,146 s each on 4 vCPUs (AMD EPYC, Intel Xeon).", "r²SCAN relaxation in our DFT code, 127 runs (167 atoms): 100 to 1,174 s each on 16 vCPUs (AMD EPYC, Intel Xeon).", "HSE06 single point in our DFT code, 4 runs (167 atoms): 507 to 1,115 s each on 16 vCPUs (AMD EPYC, Intel Xeon)."]}